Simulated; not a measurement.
{"formula": "V2Se3", "space_group": "P2_1/m", "property": "a calculation that gave no result", "of": {"calculation": "magnetocrystalline anisotropy", "settings": {"functional": "r2SCAN", "self-consistent": false}}, "method": {"name": "magnetocrystalline anisotropy, for the crystal as relaxed in r²SCAN", "program": "dft"}, "notes": ["The remaining notes are on the crystal's structure and ground state.", "r²SCAN can give a metal moments that are too large, or that the real one lacks, and can choose the wrong order.", "r²SCAN's large moments on V made several metals' volumes over 5% too large in our tests."], "caution": "The crystal's structure or ground state is in some doubt; see the notes after the results.", "structure": {"cell": {"a": 6.329, "b": 3.648, "c": 8.92, "beta": 103.43}, "sites": [["V", "2e", 0.1126, 0.25, 0.143], ["V", "2e", 0.2931, 0.25, 0.5048], ["Se", "2e", 0.5211, 0.25, 0.3183], ["Se", "2e", 0.7433, 0.25, -0.002], ["Se", "2e", 0.9645, 0.25, 0.6541]], "relaxed_in": "r²SCAN", "starting_structure": "a calculated one from the Open Quantum Materials Database"}, "ground_state": {"method": "r²SCAN", "program": "dft", "energy_above_hull_meV_per_atom": 12, "magnetic_order": "ferrimagnetic", "kind_of_order_is_decided_in_this_method": false}, "notes_on_the_results": {"notes": ["The anisotropy is not settled, since the spins' response to spin–orbit coupling comes out unstable. An unstable response may be the method's fault, or the calculated collinear order may be no minimum.", "The remaining notes are on the crystal's structure and ground state.", "Another structure of this formula, one built by analogy in space group P-1, lies 8 meV per atom below the crystal.", "Its opposed V moments are equal, as in an antiferromagnet, and it counts as ferrimagnetic only because no symmetry relates their sites.", "The ground state's bands, in r²SCAN, touch or overlap only slightly, and that functional can close a real gap."]}, "run_times": {"this_calculation": ["r²SCAN single point with force-theorem magnetic anisotropy, stopped by an error, 3 runs (10 atoms, 180 k-points, spin-polarised): 43 to 63 s each on 16 vCPUs (AMD EPYC), summing to 2.5 min."]}}